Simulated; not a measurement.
{"property": "binding of a point defect to a dislocation", "host": "SiC", "host_structure": "4H", "dislocation": "basal 30° Shockley partial", "burgers_vector": "1/3⟨1-100⟩, 1.78 Å long", "line": "⟨11-20⟩", "glide_plane": "(0001)", "core": "C core", "form": "glide set, with its core atoms paired along the line", "defect": "O in place of C", "series": ["Substitutes for C, and its vacancy, at the basal 30° Shockley partial (C core) in 4H-SiC, by defect", "O in place of C at the dislocations of 4H-SiC, by dislocation"], "definition": "The defect's energy in the perfect crystal less that at its best place found at the core, each over the same cell without it, so that a positive value means attraction. The defect is defined by the atoms added and removed, and may take any shape. The main value has the Fermi level at the middle of each method's own gap, and on each side the charge that HSE06 makes stable there, among those found. The cores' own bands keep their filling.", "cell": "A periodic cell of 896 atoms, 12.3 Å long along the line, has two straight dislocations of opposite sign, joined by a ribbon of single Shockley stacking fault. Each lies 17 Å from the nearest other, and the cell was strained to cancel its mean stress, except along the line. The two cores are chemically unlike. One dislocation takes the defect.", "method": "Plane-wave PAW DFT in our DFT code, at 0 K, with no vibrations or spin–orbit coupling. Every run has a cutoff of 330 eV (the middle of its fade, and below the program's default for many elements) and Gaussian smearing of 0.01 eV. r²SCAN relaxed the structures, at its own lattice. The values in HSE06 and a dielectric-dependent r²SCAN hybrid (15.1% exact exchange, which is 1/ε∞ in r²SCAN) are single points on those. Each supercell's energy follows our DFT code's search for lower electronic states, magnetic ones included. The reference is a perfect supercell of 896 atoms with the same length along the line. Forces are under 0.02 eV/Å, at the k-point (¼, ¼, ¼). Charged cells have Kumagai and Oba's correction, with r²SCAN's static permittivity (a mean of 10.0), and the two cells are aligned by the potential at the atoms farthest from the cores. A charge counts only where our own test finds its carriers bound to the defect, and not spread through the cell or along a core. A carrier that only a hybrid's own relaxation would trap is missed.", "search": "At the core the learned potential PET-MAD made 62 relaxations, from unlike sites and from random leaps. At each charge of the main search another learned potential relaxed 42 starts. DFT relaxed 13 structures: the lowest of those and some sites picked for their strain or bonding, and at other charges its own lowest and some with a bond opened. The perfect crystal was searched likewise, with 15 in DFT.", "known_errors": "This kind of calculation missed its small check against measurements. In Si, r²SCAN binds neutral O 44% and neutral B 90% more strongly than measured, and neutral Au 53% more weakly, though measurements average over sites. A weaker check of sites, mostly against images of nitride alloys, passed with 9 of 10: in eight cases in GaN, AlN and diamond (four from one experiment) r²SCAN puts the solute on the observed side of the core, as its size alone would, and in GaN it picks the dislocation that gathers more Al, but not the one that gathers more Mg. Binding energies in other hosts, and the charge levels, are unchecked. In 15 repeats, a cell with 1.8 times the atoms changed r²SCAN's binding by 0.025 eV (3%) on average, and by up to 0.08 eV (20%) for a charged dopant in GaAs. In 5, a longer line changed it by 0.016 eV (1%) on average. In 29 random cases, two searches from different seeds, one twice as wide and neither with exchanges of atoms, gave main values within 0.05 eV in 25. For a vacancy and an interstitial in SiC they differed by 0.6 and 0.7 eV (19 and 66%). In 6 cases the energy at some charge differed by over 0.1 eV, so the other charges and the levels are less sure. On 67 bindings in 14 semiconductors, r²SCAN in VASP differed by 0.024 eV (2%) on average, and at most by 0.18 eV (43%), for Cu in InP. That leaves out five in which VASP ended in another spin state, and those in which it gave no value. In 58 tests of r²SCAN, PBEsol and RPBE on small cells, these settings gave forces within 0.5% of those at 600 eV with the default cores.", "charge": {"at_the_core": 0, "in_the_perfect_crystal": 2}, "binding_energy_eV": {"r²SCAN": 3.8, "HSE06": 3.39, "dielectric-dependent r²SCAN hybrid": 3.77}, "agreement": "All find attraction. They span 0.41 eV, or 11% of their mean size.", "by_charge": {"+2": {"r²SCAN at the core": "changes the other dislocation's bonds, probably by passing carriers to it", "r²SCAN in the perfect crystal": "4 Si at 2.00–2.03 Å, 0.0 μB"}, "+1": {"r²SCAN at the core": "3 Si at 1.81–1.82 Å, 1.0 μB", "r²SCAN in the perfect crystal": "3 Si at 1.83–1.85 Å, 1.0 μB", "binding_eV": {"r²SCAN": 3.87, "HSE06": 3.7}}, "0": {"r²SCAN at the core": "3 Si at 1.81–1.82 Å, 0.0 μB", "r²SCAN in the perfect crystal": "2 Si at 1.67–1.68 Å, 0.0 μB", "binding_eV": {"r²SCAN": 4.87, "HSE06": 4.69}}, "−1": {"r²SCAN at the core": "3 Si at 1.80–1.82 Å, 1.0 μB, but not stable while the clean core is neutral, so the core itself may hold these carriers", "r²SCAN in the perfect crystal": "not calculated"}, "−2": {"r²SCAN at the core": "3 Si at 1.78–1.82 Å, 0.0 μB, but not stable while the clean core is neutral, so the core itself may hold these carriers", "r²SCAN in the perfect crystal": "leaves electrons in a band"}}, "charge_levels": {"about": "Transitions between the charges that count, in eV above the perfect crystal's valence edge, so with no shallow, hydrogen-like ones. HSE06 has only the charges that r²SCAN makes stable in or near its gap, at the core or in the crystal. The core's are given only within the window in which the clean core stays neutral, as judged by the clean array's bands and by opening a bond to trap two carriers. Here it's narrowed by a deeper trap, which separate runs found by relaxing a guest's charged form without the guest.", "r²SCAN": {"crystal's_gap": 2.61, "in_the_perfect_crystal": {"+2/+1": 1.7, "+1/0": 1.97}, "window": [0.44, 1.7], "at_the_core": {"+1/0": 0.97}, "binding_eV_with_the_Fermi_level_at_the_window's_ends": [2.61, 4.59]}, "HSE06": {"crystal's_gap": 3.14, "in_the_perfect_crystal": {"+2/+1": 2.12, "+1/0": 2.33}, "window": [0.46, 2.39], "at_the_core": {"+1/0": 1.33}, "binding_eV_with_the_Fermi_level_at_the_window's_ends": [2.04, 4.69]}}, "by_place": {"about": "r²SCAN's binding at each unlike place that it relaxed, with the charge 0 there and in the perfect crystal. The crystal has hexagonal and cubic sites, and the reference is the lower, so a place of the other sort includes their difference.", "columns": ["x from the core's middle (Å)", "y", "the clean site's volume (% over the crystal's)", "nearest atoms", "binding (eV)"], "rows": [[0.0, -0.5, -4.3, "3 Si at 1.81–1.82 Å", 4.87], [0.0, -0.5, -3.6, "3 Si at 1.80–1.83 Å", 4.86], [2.7, -0.5, -5.3, "3 Si at 1.78–1.97 Å", 3.0], [1.8, 1.8, 6.9, "2 Si at 1.66 Å", 1.66], [-8.8, 9.4, -0.5, "2 Si at 1.68 Å", 0.11, "between the dislocations"]]}, "structures_in_r²SCAN": {"about": "Of the main states. Atoms are given in Å from the guest, with z along the line, and at the core y normal to (0001). The crystal's nearest neighbours are 1.89 Å apart. A Löwdin charge depends on its basis, and suits only a comparison of the two places.", "clean_core": {"period_ang": 6.16, "in_6.16_ang_of_line": {"rings_of_3_4_5_or_7_atoms": {"5": 3}, "atoms_without_their_four_usual_neighbours": {"C bonded to 1 C and 3 Si": 2}}, "shortest_and_longest_bonds_ang": {"Si–C": [1.81, 1.98], "C–C": [1.74, 1.74]}, "least_and_greatest_bond_angle_deg": [89, 128]}, "at_the_core": {"ang_from_the_core's_middle": 0.5, "side": "the extra half-plane's (compressed)", "clean_site's_Voronoi_volume_percent_over_the_crystal's": -4.3, "clean_site's_neighbours": {"C": 1, "Si": 3}, "electron's_potential_energy_at_the_clean_site_over_the_far_atoms'_eV": -0.56, "nearest_atoms": "3 Si at 1.81–1.82 Å", "ang_off_its_site": 0.7, "host_atoms_that_moved_over_0.3_bonds": 1, "Lowdin_charge_e": -0.72, "moment_added_to_the_cell_muB": 0.0, "atoms": ["O 0.00 0.00 0.00", "Si -1.61 0.78 0.27", "Si 0.02 -1.81 -0.01", "Si 1.60 0.78 -0.37", "C 2.44 0.17 1.23", "C -2.47 0.18 -1.29", "C 0.86 -2.33 1.54", "C -1.73 -2.35 0.11", "C 0.88 -2.35 -1.57", "C -1.36 2.62 0.55", "C -2.44 0.16 1.80", "C 1.37 2.64 -0.64", "C 2.52 0.17 -1.86", "C 0.00 0.06 -3.23", "Si -1.56 0.79 -2.85", "Si 1.57 0.78 2.85"]}, "in_the_perfect_crystal": {"nearest_atoms": "4 Si at 2.00–2.03 Å", "ang_off_its_site": 0.01, "host_atoms_that_moved_over_0.3_bonds": 0, "Lowdin_charge_e": -0.68, "moment_added_to_the_cell_muB": 0.0, "charge_correction_eV": 0.29, "atoms": ["O 0.00 0.00 0.00", "Si -0.94 0.66 -1.63", "Si -0.94 0.66 1.63", "Si 1.89 0.66 0.00", "Si 0.00 -2.03 0.00", "C -0.88 2.49 -1.52", "C -0.88 2.49 1.52", "C 1.76 2.49 0.00", "C -2.65 -0.01 -1.52", "C -2.65 -0.01 1.52", "C 0.01 -0.01 -3.06", "C 2.65 -0.01 -1.54", "C 2.65 -0.01 1.54", "C 0.01 -0.01 3.06", "C -0.88 -2.51 -1.54", "C -0.88 -2.51 1.54", "C 1.78 -2.51 0.00"]}}, "run_times": ["r²SCAN relaxation of the host alone in the dipole's cell, with a search for lower electronic states, in our DFT code (896 atoms): 552 s on 32 vCPUs (AMD EPYC).", "a search of a defect's sites and shapes, with the learned potential PET-MAD, 2 runs (896 atoms): 708 to 713 s each on 16 vCPUs (AMD EPYC).", "r²SCAN relaxation of the defect in the dipole's cell, with a search for lower electronic states, in our DFT code, 13 runs (896 atoms): 862 to 4,031 s each on 32 vCPUs (AMD EPYC, Intel Xeon).", "relaxations with a learned potential, and not DFT, 9 runs (896 atoms): 8 to 25 s each on one shared H100.", "r²SCAN relaxation of the host after the guest has left, in the dipole's cell, with a search for lower electronic states, in our DFT code, 4 runs (896 atoms): 665 to 967 s each on 32 vCPUs (AMD EPYC, Intel Xeon).", "HSE06 single point of the defect in the dipole's cell, with a search for lower electronic states, in our DFT code, 2 runs (896 atoms): 63 to 65 s each on one H100.", "HSE06 single point of the host alone in the dipole's cell, with a search for lower electronic states, in our DFT code (896 atoms): 57 s on one H200.", "HSE06 single point of the defect in the dipole's cell, with a search for lower electronic states, in our DFT code, 2 runs (896 atoms): 63 to 65 s each on one H200.", "r²SCAN relaxation of carriers that the clean core traps, in the dipole's cell, with a search for lower electronic states, in our DFT code, 2 runs (896 atoms): 652 to 792 s each on 32 vCPUs (AMD EPYC).", "HSE06 single point of carriers that the clean core traps, in the dipole's cell, with a search for lower electronic states, in our DFT code (896 atoms): 57 s on one H200.", "dielectric-dependent r²SCAN hybrid single point of the defect in the dipole's cell, with a search for lower electronic states, in our DFT code (896 atoms): 80 s on one H200.", "dielectric-dependent r²SCAN hybrid single point of the host alone in the dipole's cell, with a search for lower electronic states, in our DFT code (896 atoms): 78 s on one H200.", "r²SCAN relaxation of the host alone in the perfect supercell, with a search for lower electronic states, in our DFT code (896 atoms): 455 s on 32 vCPUs (AMD EPYC).", "r²SCAN relaxation of the defect in the perfect supercell, with a search for lower electronic states, in our DFT code, 15 runs (896 atoms): 647 to 1,820 s each on 32 vCPUs (AMD EPYC, Intel Xeon).", "HSE06 single point of the defect in the perfect supercell, with a search for lower electronic states, in our DFT code, 2 runs (896 atoms): 59 to 62 s each on one H200.", "HSE06 single point of the host alone in the perfect supercell, with a search for lower electronic states, in our DFT code (896 atoms): 61 s on one H200.", "HSE06 single point of the defect in the perfect supercell, with a search for lower electronic states, in our DFT code (896 atoms): 65 s on one H100.", "dielectric-dependent r²SCAN hybrid single point of the defect in the perfect supercell, with a search for lower electronic states, in our DFT code (896 atoms): 83 s on one H200.", "dielectric-dependent r²SCAN hybrid single point of the host alone in the perfect supercell, with a search for lower electronic states, in our DFT code (896 atoms): 88 s on one H100."]}